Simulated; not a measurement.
{"formula": "Cs2ZnZr2F12·6H2O", "space_group": "P2_1/c", "property": "effective masses", "method": {"name": "r²SCAN without spin–orbit coupling or phonons, as the bare bands' conductivity masses, averaged over each edge's carriers at 300 K", "program": "The DFT code and BoltzTraP2 26.3.1"}, "notes": ["A carrier's mass is the harmonic mean over directions.", "The distance to the next band is the least at one k-point, among the states within 0.1 eV of the edge.", "A density-of-states mass gives the effective density of states at 300 K, and can lie under the conductivity mass where a band isn't parabolic.", "Values are capped at 50 mₑ. A heavier mass is only rough, and the interpolation's noise can make it far too light.", "Coordinates of k are in the reciprocal axes of the conventional cell.", "The remaining notes are on the crystal's structure and ground state.", "The gap in r²SCAN is typically 20 to 30% too narrow, by our tests."], "caution": "Some of these results are doubtful; see the notes after them.", "structure": {"cell": {"a": 6.927, "b": 10.362, "c": 13.235, "beta": 115.96}, "sites": [["Cs", "4e", 0.4186, 0.2109, 0.4295], ["Zn", "2a", 0, 0, 0], ["Zr", "4e", 0.1734, 0.0157, 0.6501], ["O", "4e", 0.0753, 0.6211, 0.6389], ["O", "4e", 0.1538, 0.6212, 0.4299], ["O", "4e", 0.2872, 0.1047, 0.083], ["H", "4e", 0.0533, 0.6857, 0.3808], ["H", "4e", 0.1071, 0.5787, 0.7102], ["H", "4e", 0.1651, 0.6987, 0.6562], ["H", "4e", 0.2093, 0.5719, 0.3852], ["H", "4e", 0.2783, 0.1733, 0.1314], ["H", "4e", 0.4212, 0.0578, 0.1256], ["F", "4e", 0.0164, 0.6126, 0.0085], ["F", "4e", 0.0898, 0.007, 0.3232], ["F", "4e", 0.1664, 0.211, 0.686], ["F", "4e", 0.3028, 0.6636, 0.1997], ["F", "4e", 0.3396, 0.0242, 0.8243], ["F", "4e", 0.4228, 0.0525, 0.6188]], "relaxed_in": "r²SCAN", "starting_structure": "a measured one from the Crystallography Open Database"}, "values": {"electron_mass_mₑ": "over 50", "electron_masses_by_direction_mₑ": {"at 2° from c": "over 50", "along b": "over 50", "at 2° from the normal to the bc plane": "over 50"}, "electron_density_of_states_mass_mₑ": 22, "effective_density_of_conduction_states_at_300_K_per_cm3": 2.6e+21, "conduction_bottom_at": "zone-boundary point k = (0.5, 0, 0)", "distance_to_the_next_conduction_band_eV": 0.0, "hole_mass_mₑ": "over 50", "hole_masses_by_direction_mₑ": {"along a": "over 50", "along b": "over 50", "normal to the ab plane": "over 50"}, "hole_density_of_states_mass_mₑ": 21, "effective_density_of_valence_states_at_300_K_per_cm3": 2.4e+21, "valence_top_at": "Γ", "distance_to_the_next_valence_band_eV": 0.0}, "ground_state": {"method": "r²SCAN", "program": "dft", "energy_above_hull_meV_per_atom": 0, "magnetic_order": "none"}, "notes_on_the_results": {"notes": ["The conduction band comes within 0.02 eV of its bottom at Γ too.", "Electrons, whose edge lies at the zone-boundary point k = (0.5, 0, 0): 110 mₑ at 2° from c, 290 along b and 580 at 2° from the normal to the bc plane, with a harmonic mean of 210. Their band comes within 0.02 eV of that edge at Γ, where the gap counts as direct. Their density-of-states mass, with all bands and valleys, is 21.9 mₑ. At the edge's own wavevector, the next band lies 0.02 eV higher. Among the states within 0.1 eV of the edge, that vertical distance falls to zero.", "Holes, whose edge lies at Γ: 130 mₑ along a, 500 along b and 570 normal to the ab plane, with a harmonic mean of 260. Their density-of-states mass, with all bands and valleys, is 21.1 mₑ. At the edge's own wavevector, the next band lies 0.02 eV lower. Among the states within 0.1 eV of the edge, that vertical distance falls to zero."], "on_the_method": {"known_error": "We have no test on bands as narrow as its electrons' and holes', whose masses depend strongly on the functional, and whose real carriers often hop as small polarons."}}, "run_times": {"this_property": ["r²SCAN single point with band energies, 5 runs (70 atoms, 12 k-points): from 18 s (bands at 19 k-points) to 2.0 min (bands at 320 k-points) on 16 vCPUs (AMD EPYC), summing to 5.3 min.", "BoltzTraP2, band interpolation and Boltzmann transport (70 atoms, 13 bands, 85 irreducible k-points): 5 s on 4 vCPUs (Intel Xeon).", "Together these used 85 vCPU-minutes."]}}